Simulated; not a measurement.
{"formula": "Li3YBi2", "space_group": "P-3m1", "property": "electron–phonon coupling and superconductivity", "method": {"name": "An attempt at harmonic phonons and their coupling to the electrons by linear response in r²SCAN, without spin–orbit coupling, and then at the isotropic Eliashberg equations, with an assumed μ* of 0.13, the conventional value (arXiv:cond-mat/9604124), which we take at the phonons' root mean square energy", "program": "dft"}, "notes": ["The DFT code relaxed the crystal again in r²SCAN, where its volume is the same. Linear response gave its harmonic phonons and their coupling to the electrons, on a mesh that stands for a supercell 14 Å wide. The electrons' smearing of 0.4 eV, with which the phonons were calculated, can hide a weak charge-density wave. For the sums over the Fermi surface, the phonons and their coupling were interpolated onto a much denser mesh.", "Spin–orbit coupling is left out, which may matter with Bi."], "caution": "Some of these results are doubtful; see the notes after them.", "values": {"electron_phonon_coupling_lambda": null, "superconducting_temperature_K": null}, "structure": {"cell": {"a": 4.633, "c": 7.323}, "sites": [["Li", "1a", 0, 0, 0], ["Li", "2d", "1/3", "2/3", 0.1478], ["Y", "1b", 0, 0, 0.5], ["Bi", "2d", "1/3", "2/3", 0.7472]], "relaxed_in": "r²SCAN", "starting_structure": "a calculated one from the Materials Project"}, "ground_state": {"method": "r²SCAN", "program": "dft", "energy_above_hull_meV_per_atom": 0, "magnetic_order": "none"}, "notes_on_the_results": {"notes": ["No value is given. It is a semimetal or a poor metal, with a plasma energy of 0.2 eV in r²SCAN, whose few carriers depend too much on the functional and the mesh.", "The run's numbers follow all the same. They may be far off.", "Coupling: λ = 0.04, with 0.01 states per eV per atom at r²SCAN's Fermi level. The phonons that couple have a logarithmic mean of 11.6 meV and a root mean square of 19.5 meV, so λ⟨ω²⟩ = 14 meV². That product goes inversely as the mass of the atoms that move, so it weighs light atoms most, and compares the strength of scattering only between crystals of like masses. The highest phonon is 48.0 meV.", "Phonons under 8.5 meV give half of λ. By wavevector, under 1% of the zone gives half. The three lowest of the 18 branches give 35%. By the atoms that move, Li gives 0.01, Y gives 0.01 and Bi gives 0.02.", "Transition: the isotropic Eliashberg equations give none down to 0.1 K with an assumed repulsion of μ* = 0.13, or even 0.10.", "The coupling makes the electrons 1 + λ = 1.04 times as heavy, and with that their heat capacity over the temperature is γ = 0.14 mJ/(mol K²) per formula unit. The bands alone give a plasma energy of E = 0.2 eV and a Fermi speed of v = 0.17 × 10⁶ m/s, in the mean over directions. With no isotropic transition, no gap, penetration depth or coherence length is given.", "With an eighth of the points on the mesh for the Fermi surface, λ comes out 4% lower. The density of states on the mesh for the Fermi surface is 613% above the converged one, so λ is probably about as much too high. The figure that is given for the states at the Fermi level is the converged one, and not the mesh's. The phonons' own mesh wasn't refined. At q = (0.5, 0, 0) and q = (0.5, 0, 0.5) in the reciprocal axes of the cell that is given, where a distortion would double the primitive cell, the phonons are merely interpolated, so an instability there could be missed.", "The remaining notes are on the crystal's structure and ground state.", "The ground state's bands, in r²SCAN, touch or overlap only slightly, and that functional can close a real gap.", "Spin–orbit coupling takes the ground state's density of states at the Fermi level from 0.02 to 0.07 per eV per atom."], "on_the_method": {"known_error": "In our tests on 39 superconductors it gave 0.3 to 5.5 times the measured transition temperature, and typically 1.3 times, on 20 its λ was typically 1.5 times the value inferred from experiment, and a few metals that hardly superconduct, or don't, got transitions of up to 12 K. Those runs had passed the checks that this one failed."}}, "run_times": {"this_property": ["r²SCAN single point, 2 runs (6 atoms): 5 s (100 k-points) and 13 s (756 k-points) on 4 vCPUs (Intel Xeon).", "r²SCAN relaxation (6 atoms, 320 k-points, 2 steps): 13 s on 4 vCPUs (Intel Xeon).", "r²SCAN DFPT electron–phonon coupling with its ground state, Boltzmann resistivity and Eliashberg equations (6 atoms, 144 k-points, 18-point q-mesh, 3,888-point fine k- and q-mesh): 17 min on 32 vCPUs (Intel Xeon).", "Together these used 8.9 vCPU-hours."]}}